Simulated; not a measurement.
{"formula": "TaMo3B2C2", "space_group": "Amm2", "property": "plasma frequency and Fermi velocity", "method": {"name": "r²SCAN", "program": "The DFT code and BoltzTraP2 26.3.1", "known_error": "In our tests on 28 metals, its plasma frequencies missed the measured ones by 13% in the median and were mostly too high, most of all in the magnets Fe and FeSn, at 1.7 and 2.6 times the measured."}, "notes": ["BoltzTraP2 interpolated the bands from 1023 irreducible k-points. The sums over the Fermi surface are at 300 K, without spin–orbit coupling. The plasma frequency is Drude's, unscreened. All electrons are taken to have one mean free path λ, which isn't calculated. Correlations that make electrons heavier are left out."], "values": {"plasma_frequency_eV": 3.98, "rms_fermi_velocity_1e5_m_per_s": 5.05, "resistivity_times_mean_free_path_1e-16_ohm_m2": 16.6, "lowest_plasma_frequency_eV": 2.59, "highest_plasma_frequency_eV": 4.55, "resistivity_times_mean_free_path_along_best_axis_1e-16_ohm_m2": 12.9, "resistivity_times_mean_free_path_along_worst_axis_1e-16_ohm_m2": 33.4}, "structure": {"cell": {"a": 3.093, "b": 3.117, "c": 17.464}, "sites": [["Ta", "2a", 0, 0, 0], ["Mo", "2a", 0, 0, 0.244], ["Mo", "2b", 0.5, 0, 0.3847], ["Mo", "2b", 0.5, 0, 0.6336], ["B", "2a", 0, 0, 0.8452], ["B", "2b", 0.5, 0, 0.7871], ["C", "2a", 0, 0, 0.1256], ["C", "2b", 0.5, 0, 0.5084]], "relaxed_in": "r²SCAN", "starting_structure": "a calculated one from the Materials Project"}, "ground_state": {"method": "r²SCAN", "program": "dft", "energy_above_hull_meV_per_atom": 34, "magnetic_order": "none"}, "notes_on_the_results": {"notes": ["The plasma frequency is 4.55 eV along a, 4.49 along b and 2.59 along c, with a root mean square of 3.98. On their own k-mesh, these sums have 0.25 states per eV and atom at the Fermi level.", "The resistivity times λ is 12.9 × 10⁻¹⁶ Ω m² along a, 13.7 along b and 33.4 along c, with a harmonic mean of 16.6."]}, "run_times": {"this_property": ["r²SCAN single point with band energies (8 atoms, 640 k-points, bands at 162 k-points): 20 s on 4 vCPUs (AMD EPYC).", "r²SCAN single point with band energies, 4 runs (8 atoms, 640 k-points): from 10 s (bands at 396 k-points) to 18 s (bands at 1,023 k-points) on 16 vCPUs (AMD EPYC), summing to 53 s.", "BoltzTraP2, band interpolation and Boltzmann transport, 3 runs (8 atoms, 6 bands): from 5 s (162 irreducible k-points) to 9 s (1,023 irreducible k-points) on 4 vCPUs, summing to 20 s.", "Together these used 17 vCPU-minutes."]}}